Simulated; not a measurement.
{"material": "amorphous HfSiO₄", "defect": "interstitial Ru", "method": "These results are calculated by density functional theory, in the hybrid HSE06 unless a key names another functional. The film is modelled by 6 periodic cells, with no surface, which were chosen from 8 for a low energy, a wide gap and few dangling bonds. First the learned potential PET-MAD-S 1.6 quenched them from the melt at about 70 K/ps, with springs to keep hot anions from pairing. r²SCAN then aged each by keeping whichever of over 100 local disturbances lowered it, and r²SCAN+rVV10 relaxed it to zero stress. Plain r²SCAN then relaxed its atoms once more. Each site is a random hollow of a cell. The film only relaxes about the defect, and isn't melted or annealed with it, so an impurity that was there during growth may be bonded otherwise. The search can move the defect by a bond or more, and to another place at each charge. Our plane-wave PAW DFT code relaxed each charge at fixed volume and spin, first in r²SCAN (500 eV) from distorted starts and from the neighbouring charges' structures, and then in HSE06 (450 eV) from the best of those, at Γ. Spin–orbit coupling and zero-point motion are left out. Charged cells have Kumagai and Oba's correction, and vertical levels that of Gake et al., both in our own code, with the film's dielectric constants from perturbation theory in r²SCAN, at Γ in one to three of its cells.", "known_error": "In our tests, mostly on vacancies, H and main-group guests in oxides and nitrides, a site's thermodynamic level in HSE06 moved by 0.05 eV in VASP at the same structures (root mean square), by 0.2 in a cell four times as large, and by 0.2 with 60% more starts, which moved a mean of six sites by 0.1. Most hardly moved, and a few by 1 eV or more. Those starts moved HSE06's vertical levels by 0.4 eV, and formation energies in both HSE06 and r²SCAN by 0.2, apart from two sites in Si₃N₄. Where we compared them, HSE06's gaps of such cells lay from about 1.5 eV under measured ones (SiO₂ and AlN) to about 1 over (Nb₂O₅), so whether a level near an edge is in a real film's gap isn't settled.", "check_against_measurements": "In HSE06, eleven vertical levels in amorphous oxides were 0.9 eV from measured absorption, photoemission and detrapping energies (root mean square), which misses our bar of 0.6, though an absorption also has the attraction that these leave out. The error in a change was 1.2 eV, against 2.1 for predicting none. HSE06's thermodynamic levels in two silicate glasses failed against redox potentials in melts: under 80% of pairs were in order, and changes were worse than predicting none. A melt compensates each charge and these cells don't, and the errors follow the defect's charge, by about 1 eV for each unit.", "definitions": "A level is the Fermi level at which two relaxed charges are equal in energy, whatever barrier lies between them. A vertical level keeps the atoms of its first charge, and has no attraction between electron and hole. Each method's edges are its own highest filled and lowest empty levels of the same cell with nothing added. They can be tail states, and they and the film's own traps can lie on the miscoordinated atoms that a fast quench leaves. U is the level at which a charge gains an electron less that at which it loses one. It is given only at sites where every carrier is on or beside the defect, and the spin on the Ru changes in both steps with no bond between anions made or broken, so its mean needn't be the difference of the mean levels. A carrier counts as spread if under about half of it lies in a sphere of 15 atoms' volume. So small a cell can't hold a shallow, hydrogen-like state. A state with no unpaired electron is spin-restricted. Each method has its own state of each charge, which is the lowest that it found, except that one with a spread carrier has to be 0.7 eV lower to count, and one with a carrier trapped elsewhere 0.5 eV. Charges that weren't tried can be lower, as the film itself can trap further carriers. A bond is any contact within 0.45 Å of the covalent radii's sum that no third atom bridges at over 80°. Formation energies have the Fermi level at the method's own valence edge, and exchange atoms with hcp Ru. They leave out what the glass itself gained, where undoing the defect shows a gain. If the Ru held all the change, its formal valence would be the charge. An atom's spin or share is that in its Voronoi cell.", "charges_tried": ["+3", "+2", "+1", "0"], "charges_left_out_as_too_large_for_the_cell": ["+6", "+5", "+4"], "site": "6 of 6", "place_angstrom": [4.23, 11.14, 0.79], "the_host_cells_atoms_by_number_of_bonds_in_r2scan": {"Hf": {"5": 3, "6": 12, "7": 3}, "O": {"2": 36, "3": 36}, "Si": {"4": 18}}, "structure_before_relaxing_made_from_the_r2scan_host": {"lattice_angstrom": [[11.503, -0.005, 0.246], [-0.005, 11.708, -0.087], [0.246, -0.087, 11.244]], "positions_angstrom": {"Hf1": [4.73, 9.12, 5.4], "Hf2": [11.22, 11.03, 1.56], "Hf3": [3.26, 10.63, 8.06], "Hf4": [6.1, 2.56, 10.02], "Hf5": [11.15, 4.14, 5.41], "Hf6": [0.31, 0.24, 9.45], "Hf7": [7.0, 9.18, 3.42], "Hf8": [7.96, 3.81, 1.02], "Hf9": [5.01, 0.48, 4.88], "Hf10": [8.44, 10.36, 5.98], "Hf11": [10.75, 2.57, 1.66], "Hf12": [3.76, 6.9, 3.51], "Hf13": [0.2, 5.58, 2.58], "Hf14": [6.19, 4.19, 4.73], "Hf15": [1.15, 3.53, 7.86], "Hf16": [9.31, 4.44, 9.1], "Hf17": [8.78, 1.14, 3.91], "Hf18": [2.84, 3.65, 4.81], "O19": [5.08, 11.12, 8.54], "O20": [7.39, 2.62, 5.31], "O21": [8.07, 10.08, 10.47], "O22": [9.92, 3.2, 11.4], "O23": [4.56, 1.51, 2.3], "O24": [4.51, 2.45, 4.93], "O25": [8.38, 10.76, 4.04], "O26": [1.13, 10.72, 4.95], "O27": [1.14, 11.14, 7.56], "O28": [5.47, 7.88, 3.83], "O29": [8.85, 7.53, 6.06], "O30": [4.18, 7.17, 1.52], "O31": [2.45, 2.82, 10.64], "O32": [10.13, 10.99, 9.15], "O33": [10.37, 10.15, 6.42], "O34": [10.85, 6.95, 7.58], "O35": [1.98, 6.53, 2.33], "O36": [0.61, 4.25, 0.92], "O37": [5.68, 4.45, 6.58], "O38": [0.27, 2.0, 8.65], "O39": [9.81, 2.66, 5.28], "O40": [4.0, 8.75, 7.37], "O41": [4.64, 1.43, 10.72], "O42": [2.02, 6.72, 7.61], "O43": [6.63, 2.12, 0.71], "O44": [2.31, 2.56, 3.18], "O45": [0.53, 8.11, 9.31], "O46": [8.84, 2.58, 2.45], "O47": [6.76, 9.24, 5.72], "O48": [8.51, 5.93, 8.13], "O49": [2.34, 0.88, 1.07], "O50": [6.34, 3.58, 2.67], "O51": [1.36, 5.11, 4.4], "O52": [9.48, 10.23, 1.32], "O53": [10.56, 0.79, 2.93], "O54": [6.78, 1.02, 3.3], "O55": [6.97, 9.44, 1.51], "O56": [10.72, 6.71, 1.57], "O57": [3.85, 10.98, 6.02], "O58": [3.78, 7.14, 5.62], "O59": [7.65, 5.52, 4.67], "O60": [10.01, 5.72, 10.44], "O61": [7.64, 3.94, 10.27], "O62": [2.98, 5.41, 11.24], "O63": [4.44, 6.16, 8.07], "O64": [8.8, 0.68, 6.1], "O65": [1.87, 8.01, 0.22], "O66": [6.29, 0.24, 6.39], "O67": [1.07, 8.8, 6.71], "O68": [2.98, 0.01, 3.55], "O69": [2.47, 0.39, 9.62], "O70": [3.12, 4.03, 7.05], "O71": [11.27, 0.98, 0.4], "O72": [0.74, 10.19, 10.8], "O73": [3.01, 9.03, 3.99], "O74": [6.84, 1.36, 8.74], "O75": [4.89, 3.74, 9.03], "O76": [7.73, 10.74, 7.99], "O77": [4.26, 5.01, 4.05], "O78": [1.16, 2.95, 5.82], "O79": [8.34, 5.67, 1.42], "O80": [8.46, 7.83, 3.58], "O81": [10.28, 5.95, 4.47], "O82": [1.17, 4.69, 9.47], "O83": [10.96, 4.36, 7.49], "O84": [5.42, 10.47, 3.91], "O85": [8.8, 7.98, 0.19], "O86": [8.98, 8.61, 8.41], "O87": [11.08, 3.72, 3.33], "O88": [8.7, 2.96, 7.78], "O89": [1.09, 10.15, 2.43], "O90": [2.82, 9.36, 9.46], "Si91": [2.98, 1.28, 2.51], "Si92": [8.6, 2.3, 6.36], "Si93": [3.53, 7.18, 7.22], "Si94": [1.56, 8.88, 10.3], "Si95": [0.46, 10.25, 6.33], "Si96": [6.07, 2.03, 2.23], "Si97": [6.41, 0.03, 7.99], "Si98": [2.75, 6.85, 0.89], "Si99": [9.26, 7.24, 7.6], "Si100": [3.07, 1.34, 10.81], "Si101": [0.71, 7.64, 7.78], "Si102": [1.84, 4.31, 10.87], "Si103": [9.43, 6.55, 0.59], "Si104": [4.55, 4.57, 7.71], "Si105": [8.79, 6.67, 4.64], "Si106": [8.82, 10.08, 9.07], "Si107": [8.27, 9.43, 0.6], "Si108": [2.06, 10.32, 3.7], "Ru109": [4.23, 11.14, 0.79]}}, "gap_in_hse06_ev": 5.85, "gap_in_r2scan_ev": 4.68, "levels": [{"charges": "+3/+2", "above_valence_edge_in_hse06_ev": 1.04, "below_conduction_edge_in_hse06_ev": 4.81, "above_valence_edge_in_r2scan_ev": 0.49}, {"charges": "+2/+1", "above_valence_edge_in_hse06_ev": 3.3, "below_conduction_edge_in_hse06_ev": 2.55, "above_valence_edge_in_r2scan_ev": 2.55}, {"charges": "+1/0", "above_valence_edge_in_hse06_ev": 3.58, "below_conduction_edge_in_hse06_ev": 2.27, "above_valence_edge_in_r2scan_ev": 2.57}], "vertical_levels": [{"from_charge": "+3", "to_charge": "+2", "above_valence_edge_in_hse06_ev": 2.11, "below_conduction_edge_in_hse06_ev": 3.75}, {"from_charge": "+2", "to_charge": "+3", "above_valence_edge_in_hse06_ev": -0.27, "below_conduction_edge_in_hse06_ev": 6.13, "notes_on_hse06": ["Here it lies within the valence band."]}, {"from_charge": "+2", "to_charge": "+1", "above_valence_edge_in_hse06_ev": 4.27, "below_conduction_edge_in_hse06_ev": 1.58}, {"from_charge": "+1", "to_charge": "+2", "above_valence_edge_in_hse06_ev": 1.36, "below_conduction_edge_in_hse06_ev": 4.49}, {"from_charge": "0", "to_charge": "+1", "above_valence_edge_in_hse06_ev": 1.9, "below_conduction_edge_in_hse06_ev": 3.95}], "u_by_charge_in_hse06_ev": {"+2": 2.26, "+1": 0.28}, "states_in_hse06": [{"charge": "+3", "unpaired_electrons": 5, "carriers": "on or beside the defect", "lowest_of_the_charges_tried_at_fermi_levels": "below 1.04 eV", "formation_energy_in_r2scan_ev": -1.51, "correction_included_in_hse06_ev": 1.97, "bonds_of_the_added_Ru": "O at 2.09, O at 2.11, O at 2.25, O at 2.34, O at 2.46, O at 2.50 Å", "atoms_with_most_spin": [{"atom": "Ru109", "spin": 4.03}, {"atom": "O74", "spin": 0.24, "from_the_added_atom_angstrom": 2.1, "bonds": "Si at 1.65, Ru at 2.09, Hf at 2.17 Å"}, {"atom": "O43", "spin": 0.21, "from_the_added_atom_angstrom": 2.1, "bonds": "Si at 1.65, Ru at 2.11, Hf at 2.18 Å"}, {"atom": "O41", "spin": 0.15, "from_the_added_atom_angstrom": 2.3, "bonds": "Si at 1.64, Ru at 2.25, Hf at 2.33 Å"}], "other_minima": [{"uncorrected_energy_over_this_in_hse06_ev": 0.11, "unpaired_electrons": 5}], "unpaired_electrons_tried_in_either_method": [1, 3, 5], "starts": {"HSE06": 2, "r²SCAN": 17}, "largest_force_ev_per_angstrom": 0.027, "relaxed_positions_of_atoms_that_moved_over_0.15_angstrom": {"Hf1": [4.65, 9.4, 5.29], "Hf3": [3.47, 10.72, 8.18], "Hf4": [6.65, 2.63, 9.17], "Hf7": [6.89, 9.52, 3.33], "Hf8": [7.91, 3.62, 1.09], "Hf9": [5.71, 0.85, 5.43], "Hf10": [8.65, 9.54, 5.77], "Hf12": [3.76, 7.09, 3.3], "Hf14": [5.91, 4.34, 4.59], "Hf15": [1.04, 3.37, 7.91], "Hf16": [9.73, 4.49, 9.57], "Hf17": [8.97, 0.99, 3.98], "Hf18": [2.84, 3.7, 4.57], "O19": [5.34, 10.8, 9.08], "O20": [6.91, 2.99, 5.73], "O21": [8.05, 9.69, 10.29], "O23": [4.72, 1.16, 2.11], "O24": [4.61, 2.31, 4.65], "O25": [8.55, 10.65, 4.06], "O26": [1.26, 10.84, 5.01], "O27": [1.26, 10.91, 7.63], "O28": [5.43, 8.23, 3.51], "O29": [8.85, 7.38, 6.25], "O30": [4.02, 7.22, 1.3], "O31": [2.4, 2.97, 10.47], "O33": [10.37, 10.45, 6.36], "O34": [10.99, 6.68, 7.68], "O37": [4.36, 4.42, 6.02], "O38": [0.16, 1.82, 8.62], "O39": [9.54, 2.54, 5.43], "O40": [3.84, 8.88, 7.21], "O41": [4.88, 1.73, 10.39], "O42": [2.11, 6.75, 7.27], "O43": [6.8, 1.75, 0.98], "O44": [2.51, 2.55, 2.97], "O45": [0.78, 8.21, 9.06], "O46": [8.9, 2.39, 2.45], "O48": [8.69, 5.75, 8.38], "O49": [2.64, 1.03, 0.76], "O52": [9.41, 10.26, 1.14], "O53": [10.71, 0.7, 2.96], "O54": [6.92, 1.14, 3.6], "O55": [6.8, 10.22, 1.35], "O56": [10.41, 6.71, 1.92], "O57": [4.32, 11.22, 6.29], "O58": [4.04, 7.28, 5.42], "O59": [7.35, 5.69, 4.72], "O60": [9.72, 6.02, 10.77], "O61": [7.78, 3.78, 10.33], "O62": [2.63, 5.53, 11.0], "O63": [4.52, 6.26, 7.86], "O64": [7.95, 0.75, 5.89], "O65": [1.67, 8.05, 0.21], "O66": [6.11, 1.05, 7.58], "O67": [0.74, 8.7, 6.4], "O68": [2.68, -0.11, 3.11], "O69": [2.65, 0.59, 9.42], "O70": [2.89, 4.06, 8.08], "O74": [7.28, 0.64, 9.78], "O75": [5.51, 3.91, 8.37], "O76": [7.84, 10.55, 7.86], "O77": [4.14, 5.11, 3.65], "O78": [1.31, 3.04, 5.87], "O79": [8.12, 5.46, 1.7], "O80": [8.46, 8.11, 4.04], "O81": [10.06, 5.77, 4.59], "O82": [0.47, 4.48, 9.62], "O83": [10.81, 4.12, 7.5], "O84": [5.55, 10.86, 4.07], "O85": [8.18, 7.98, 1.01], "O86": [9.28, 8.53, 8.33], "O87": [11.04, 3.6, 3.42], "O88": [8.32, 2.68, 7.96], "O89": [0.76, 9.89, 2.56], "O90": [3.02, 9.48, 9.61], "Si91": [3.08, 1.21, 2.31], "Si92": [8.22, 2.3, 6.41], "Si93": [3.62, 7.26, 6.99], "Si96": [6.1, 1.91, 2.46], "Si97": [6.63, -0.18, 8.5], "Si98": [2.56, 6.86, 0.78], "Si99": [9.41, 7.01, 7.77], "Si100": [3.25, 1.6, 10.56], "Si101": [0.78, 7.61, 7.57], "Si102": [1.58, 4.33, 10.82], "Si103": [9.07, 6.59, 1.02], "Si104": [4.3, 4.65, 7.64], "Si105": [8.66, 6.63, 4.75], "Si106": [8.94, 9.96, 8.98], "Si107": [8.1, 9.52, 0.6], "Si108": [1.89, 10.31, 3.61], "Ru109": [5.77, 11.83, 0.01]}}, {"charge": "+2", "unpaired_electrons": 4, "carriers": "on or beside the defect", "lowest_of_the_charges_tried_at_fermi_levels": "above 1.04 eV and below 3.30 eV", "formation_energy_in_r2scan_ev": -1.02, "correction_included_in_hse06_ev": 0.98, "bonds_of_the_added_Ru": "O at 2.16, O at 2.17, O at 2.17 Å", "atoms_with_most_spin": [{"atom": "Ru109", "spin": 3.46}, {"atom": "O55", "spin": 0.12, "from_the_added_atom_angstrom": 2.2, "bonds": "Si at 1.64, Hf at 2.07, Ru at 2.17 Å"}, {"atom": "O43", "spin": 0.12, "from_the_added_atom_angstrom": 2.2, "bonds": "Si at 1.62, Hf at 2.12, Ru at 2.17 Å"}, {"atom": "O74", "spin": 0.12, "from_the_added_atom_angstrom": 2.2, "bonds": "Si at 1.61, Hf at 2.15, Ru at 2.16 Å"}], "other_minima": [{"uncorrected_energy_over_this_in_hse06_ev": 0.12, "unpaired_electrons": 4}], "unpaired_electrons_tried_in_either_method": [0, 2, 4], "starts": {"HSE06": 3, "r²SCAN": 18}, "largest_force_ev_per_angstrom": 0.025, "relaxed_positions_of_atoms_that_moved_over_0.15_angstrom": {"Hf1": [4.6, 9.44, 5.24], "Hf3": [3.48, 10.73, 8.19], "Hf4": [6.52, 2.69, 9.18], "Hf5": [11.07, 4.01, 5.47], "Hf7": [6.99, 9.34, 3.46], "Hf8": [7.88, 3.55, 1.01], "Hf9": [5.63, 0.85, 5.42], "Hf10": [8.56, 10.14, 6.0], "Hf12": [3.74, 7.05, 3.29], "Hf13": [0.1, 5.49, 2.65], "Hf14": [5.94, 4.3, 4.63], "Hf15": [1.07, 3.41, 7.95], "Hf16": [9.61, 4.46, 9.39], "Hf17": [8.96, 1.02, 3.93], "Hf18": [2.83, 3.73, 4.61], "O19": [5.32, 10.78, 9.02], "O20": [6.92, 2.82, 5.68], "O21": [8.06, 9.77, 10.39], "O23": [4.64, 1.16, 2.33], "O24": [4.52, 2.33, 4.78], "O25": [8.6, 10.66, 4.07], "O26": [1.31, 10.96, 5.0], "O27": [1.31, 10.98, 7.64], "O28": [5.37, 8.21, 3.56], "O30": [3.97, 7.22, 1.28], "O31": [2.17, 3.01, 10.23], "O32": [10.2, 10.92, 9.31], "O33": [10.45, 10.62, 6.42], "O34": [10.94, 6.8, 7.57], "O37": [4.37, 4.54, 5.96], "O38": [0.15, 1.83, 8.57], "O39": [9.53, 2.48, 5.43], "O40": [3.85, 8.92, 7.17], "O41": [4.78, 2.15, 10.13], "O42": [2.06, 6.83, 7.36], "O43": [6.69, 1.79, 0.98], "O44": [2.45, 2.6, 3.03], "O45": [0.65, 8.3, 9.06], "O46": [8.88, 2.38, 2.41], "O48": [8.67, 5.82, 8.23], "O49": [2.72, 1.37, 0.69], "O52": [9.55, 10.12, 1.16], "O53": [10.68, 0.69, 2.93], "O54": [6.91, 1.13, 3.61], "O55": [6.96, 10.03, 1.51], "O56": [10.44, 6.63, 1.81], "O57": [4.25, 11.26, 6.27], "O58": [3.84, 7.32, 5.39], "O59": [7.38, 5.61, 4.84], "O60": [9.69, 5.9, 10.68], "O62": [2.58, 5.51, 10.99], "O63": [4.49, 6.35, 7.83], "O64": [8.07, 0.6, 5.96], "O65": [1.61, 8.03, 0.17], "O66": [6.11, 1.06, 7.54], "O67": [0.78, 8.8, 6.38], "O68": [2.37, -0.06, 2.8], "O69": [2.68, 0.61, 9.44], "O70": [2.94, 4.1, 8.0], "O73": [2.99, 9.26, 3.87], "O74": [7.19, 0.75, 9.81], "O75": [5.64, 4.06, 8.18], "O77": [4.17, 5.12, 3.61], "O78": [1.31, 3.07, 5.9], "O79": [8.14, 5.37, 1.66], "O80": [8.31, 7.84, 3.7], "O81": [10.06, 5.76, 4.56], "O82": [0.38, 4.59, 9.55], "O83": [10.8, 4.13, 7.49], "O84": [5.55, 10.85, 4.12], "O85": [8.25, 7.84, 0.8], "O86": [9.2, 8.59, 8.32], "O87": [11.03, 3.57, 3.41], "O88": [8.35, 2.7, 7.96], "O89": [0.65, 9.78, 2.68], "O90": [2.99, 9.41, 9.54], "Si91": [3.03, 1.31, 2.27], "Si92": [8.23, 2.22, 6.45], "Si93": [3.55, 7.33, 6.98], "Si95": [0.54, 10.4, 6.3], "Si96": [6.05, 1.9, 2.47], "Si97": [6.58, -0.09, 8.59], "Si98": [2.5, 6.85, 0.77], "Si99": [9.35, 7.12, 7.62], "Si100": [3.25, 1.79, 10.43], "Si101": [0.72, 7.71, 7.56], "Si102": [1.46, 4.37, 10.76], "Si103": [9.09, 6.46, 0.93], "Si104": [4.34, 4.74, 7.58], "Si105": [8.65, 6.63, 4.72], "Si106": [8.95, 9.99, 9.07], "Si108": [1.84, 10.37, 3.58], "Ru109": [6.1, 11.53, 0.19]}}, {"charge": "+1", "unpaired_electrons": 3, "carriers": "on or beside the defect", "lowest_of_the_charges_tried_at_fermi_levels": "above 3.30 eV and below 3.58 eV", "formation_energy_in_r2scan_ev": 1.52, "correction_included_in_hse06_ev": 0.43, "bonds_of_the_added_Ru": "O at 2.26, O at 2.30 Å", "atoms_with_most_spin": [{"atom": "Ru109", "spin": 2.78}], "other_minima": [{"uncorrected_energy_over_this_in_hse06_ev": 0.16, "unpaired_electrons": 3}], "unpaired_electrons_tried_in_either_method": [1, 3, 5], "starts": {"HSE06": 2, "r²SCAN": 19}, "largest_force_ev_per_angstrom": 0.028, "relaxed_positions_of_atoms_that_moved_over_0.15_angstrom": {"Hf16": [9.22, 4.5, 8.97], "O19": [5.23, 10.99, 8.65], "O23": [4.48, 1.7, 2.24], "O27": [1.24, 11.01, 7.65], "O29": [8.94, 7.71, 6.0], "O31": [2.75, 2.79, 10.87], "O41": [4.76, 1.13, 10.77], "O48": [8.47, 6.0, 7.98], "O55": [6.92, 9.65, 1.43], "O66": [6.18, 0.47, 6.55], "O74": [6.97, 1.25, 8.95], "O75": [4.85, 3.59, 8.98], "O82": [1.34, 4.51, 9.53], "O90": [2.94, 9.37, 9.6], "Si100": [3.17, 1.23, 10.9], "Si102": [1.99, 4.22, 10.95], "Ru109": [5.64, 11.14, 0.22]}}, {"charge": "0", "unpaired_electrons": 0, "carriers": "on or beside the defect", "lowest_of_the_charges_tried_at_fermi_levels": "above 3.58 eV", "formation_energy_in_r2scan_ev": 4.09, "bonds_of_the_added_Ru": "O at 2.02, O at 2.11, O at 2.12, Si at 2.35, Hf at 2.64 Å", "other_minima": [{"uncorrected_energy_over_this_in_hse06_ev": 0.19, "unpaired_electrons": 0}], "unpaired_electrons_tried_in_either_method": [0, 2, 4], "starts": {"HSE06": 2, "r²SCAN": 19}, "largest_force_ev_per_angstrom": 0.044, "relaxed_positions_of_atoms_that_moved_over_0.15_angstrom": {"Hf1": [4.91, 9.38, 5.44], "Hf2": [11.23, 10.85, 1.62], "Hf3": [3.37, 10.78, 8.09], "Hf4": [6.37, 2.59, 9.19], "Hf5": [11.08, 3.98, 5.36], "Hf6": [0.48, 0.19, 9.55], "Hf8": [7.92, 3.53, 0.94], "Hf9": [5.59, 0.79, 5.45], "Hf10": [8.31, 10.29, 6.13], "Hf12": [3.73, 7.1, 3.52], "Hf14": [6.03, 4.36, 4.56], "Hf16": [9.24, 4.54, 8.99], "Hf17": [8.91, 0.98, 3.92], "O19": [5.16, 10.99, 9.02], "O20": [6.99, 2.84, 5.48], "O23": [4.64, 1.29, 2.36], "O25": [8.52, 10.65, 4.13], "O28": [5.4, 8.14, 3.7], "O29": [9.07, 7.43, 5.93], "O31": [2.53, 3.0, 10.28], "O32": [10.39, 10.74, 9.37], "O33": [10.29, 10.81, 6.44], "O34": [10.71, 6.86, 7.9], "O37": [5.41, 4.83, 6.35], "O39": [9.56, 2.51, 5.4], "O40": [3.89, 8.95, 7.25], "O41": [4.85, 1.81, 10.44], "O42": [1.9, 6.98, 7.38], "O43": [6.8, 1.67, 0.86], "O46": [8.89, 2.4, 2.45], "O47": [6.98, 8.87, 5.51], "O48": [8.34, 6.03, 8.09], "O49": [2.57, 1.26, 0.88], "O50": [6.31, 3.45, 2.59], "O51": [1.23, 5.02, 4.41], "O52": [9.52, 10.09, 1.2], "O53": [10.66, 0.65, 2.95], "O54": [6.89, 1.07, 3.53], "O56": [10.59, 6.48, 1.56], "O57": [4.01, 11.36, 6.2], "O58": [3.9, 7.24, 5.59], "O60": [9.84, 5.65, 10.44], "O61": [7.68, 3.77, 10.18], "O63": [4.22, 6.33, 8.09], "O64": [8.03, 0.71, 5.93], "O66": [6.32, -0.96, 6.84], "O67": [0.42, 8.88, 6.67], "O68": [2.61, -0.12, 3.12], "O69": [2.63, 0.53, 9.58], "O70": [2.98, 4.13, 7.06], "O71": [11.37, 0.87, 0.48], "O72": [0.96, 10.23, 10.9], "O74": [6.02, 1.36, 7.54], "O75": [5.0, 3.92, 8.79], "O76": [8.12, 11.22, 8.16], "O77": [4.12, 5.08, 3.95], "O79": [8.19, 5.42, 1.38], "O80": [8.5, 7.75, 3.41], "O81": [10.23, 5.77, 4.36], "O82": [0.98, 4.76, 9.44], "O83": [10.76, 4.2, 7.48], "O84": [5.63, 10.77, 4.22], "O85": [8.61, 7.83, 0.27], "O86": [8.87, 8.83, 8.05], "O87": [11.1, 3.55, 3.35], "O88": [8.25, 2.86, 7.86], "O89": [0.8, 9.8, 2.64], "Si92": [8.22, 2.3, 6.35], "Si93": [3.45, 7.37, 7.13], "Si95": [0.34, 10.46, 6.37], "Si96": [6.12, 1.84, 2.33], "Si97": [6.45, -0.1, 8.27], "Si100": [3.26, 1.61, 10.64], "Si101": [0.55, 7.75, 7.79], "Si103": [9.26, 6.39, 0.64], "Si104": [4.42, 4.79, 7.59], "Si106": [8.97, 10.16, 9.07], "Ru109": [6.0, 12.15, -0.76]}}]}